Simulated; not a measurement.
{"formula": "La2HfIr4Si3", "space_group": "P-4m2", "property": "optical response and colour of a metal", "method": {"name": "r²SCAN", "program": "dft", "known_error": "In our tests on 21 metals, its reflectance near 633 nm missed the measured one by 4 percentage points in the median, but by 19 to 28 in copper, TiN and AuAl₂, and in an earlier test by 38 in VN."}, "notes": ["The spectrum is that of independent particles, without local fields or spin–orbit coupling. The free electrons' damping isn't calculated, but taken as 0.1 eV. The transitions between bands are smeared by 0.1 eV, and their lifetimes, which would smooth peaks and dips, are left out.", "A reflectance is a flat surface's at normal incidence, and the colour is that of its mirror reflection in daylight. They and ε are means over polarisations. The film is free-standing and has that mean ε, and the sunlight is AM1.5G. The sphere is far smaller than the wavelength, and a value for a range is a mean over photon energy. The dip is the lowest clear local minimum from 390 to 750 nm, and its place is only rough.", "r²SCAN misplaces the f levels of La, so the transitions from or to them are unreliable.", "The lowest plasmon is taken as the first energy at which ε₁ rises through zero with an ε₂ under 2, or under 5 if that zero is sharp. The strongest peak of energy loss can lie far higher. Over 8 eV ε₁ often grazes zero, so the plasmon can be many eV wide, and another zero could have counted. Its energy hasn't been tested against measurement."], "values": {"unscreened_plasma_energy_of_free_electrons_eV": 3.19, "least_unscreened_plasma_energy_over_polarisations_eV": 2.42, "polarisation_of_plasmon_and_onset": "across c", "lowest_plasmon_eV": 16.09, "interband_onset_eV": null, "reflectance_percent": {"450 nm": 45, "550 nm": 41, "633 nm": 42, "650 nm": 42}, "permittivity_at_633_nm": {"ε1": 7.8, "ε2": 13}, "dip_in_reflectance": {"wavelength_nm": 520, "reflectance_percent": 41}, "interband_ε2": {"0.5 eV": 32, "0.75 eV": 31, "1 eV": 27, "1.25 eV": 20, "1.5 eV": 17, "2 eV": 13, "3 eV": 13, "5 eV": 11}, "colour_CIELAB": {"L*": 70, "a*": 2, "b*": -3, "C*": 3}, "sunlight_absorbed_by_an_opaque_piece_percent": 52, "daylight_through_a_10_nm_film_percent": 31, "width_of_hyperbolic_range_eV": 0.0, "absorption_of_a_small_sphere_in_water_um2_per_um3": {"400 to 700 nm": 11, "700 to 1350 nm": 6.0}, "mean_interband_ε2_from_800_to_2500_nm": 25}, "structure": {"cell": {"a": 4.17, "c": 10.667}, "sites": [["La", "2g", 0, 0.5, 0.2608], ["Hf", "1a", 0, 0, 0], ["Ir", "1c", 0.5, 0.5, 0.5], ["Ir", "1d", 0, 0, 0.5], ["Ir", "2g", 0, 0.5, 0.8519], ["Si", "1b", 0.5, 0.5, 0], ["Si", "2g", 0, 0.5, 0.6193]], "relaxed_in": "r²SCAN", "starting_structure": "a calculated one from the Alexandria database"}, "ground_state": {"method": "r²SCAN", "program": "dft", "energy_above_hull_meV_per_atom": 25, "magnetic_order": "none"}, "notes_on_the_results": {"notes": ["The free electrons' plasma energy is 3.19 eV (3.5 across c and 2.4 along c). The plasmon is given for light polarised across c, where the crystal conducts best. That polarisation's ε₁ first rises through zero at 0.92 eV, but with an ε₂ of 18 that is too damped to count as a plasmon. The lowest zero that is sharp, or has little loss, is the plasmon at 16.09 eV.", "Up to 8 eV, the mean ε₂ of the transitions between bands has a local peak of 17 at 3.3 eV. For light polarised across c, the ε₂ of the transitions between bands is already over 1 at 0.3 eV, the lowest energy that is looked at, so no onset is given. A clear window, in which it stays under 1 just above the plasmon, is looked for only where the plasmon lies under 5 eV.", "At 633 nm, depending on the polarisation, it reflects 43% across c and 40% along c, a contrast of 2 points by the unrounded values.", "The absorption of a small sphere of it in water has no strong, clear peak between 0.5 and 5 eV, but rises to 40 μm² per μm³ by 5 eV. The sphere's plasmon needs ε₁ near −3.5 and a small ε₂.", "From 0.95 eV to 1.88 eV, ε₁ is negative for one polarisation and positive for another, and that is the widest of several such stretches. But to count as hyperbolic it has to be larger in size than ε₂ in both, and no such range is 0.05 eV wide. Within that stretch it comes nearest at 1.36 eV, where ε is 11 + 14i across c and −9.4 + 24i along c."]}, "run_times": {"this_property": ["r²SCAN single point with independent-particle optics (10 atoms, 324 k-points, 162-point k-mesh for the optics, 170 bands, k·p interpolation between the k-points): 2.2 min on 4 vCPUs (AMD EPYC)."]}}